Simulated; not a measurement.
{"formula": "La3AuN", "space_group": "Ima2", "property": "relaxed structure and formation energy", "method": {"name": "r²SCAN+rVV10", "program": "our DFT code"}, "notes": ["The values with spin–orbit coupling rest on a further run, with no atom moved. All the others leave it out. In our tests on six compounds, our DFT code and VASP differed by 0.01 eV per atom on average in the coupling's effect on the formation energy.", "The hull is built from a list of measured and predicted phases of these elements, in the same method. Most of those were relaxed by a learned potential and then loosely by DFT, which in a few left the potential's cell as it was.", "In our tests the cohesive energies of 22 transition metals missed by 0.4 eV per atom on average, and a compound carries its elements' errors in proportion.", "The states at the Fermi level are averaged over about 0.1 eV.", "A label such as La1 counts that element's sites, in the structure's order.", "The formation energy is relative to double hcp La, fcc Au and N₂ molecules."], "values": {"formation_energy_eV_per_atom": -1.023, "energy_above_hull_meV_per_atom": 20, "cohesive_energy_eV_per_atom": 5.28, "band_gap_eV": 0.0, "states_at_fermi_level_per_eV_per_atom": 0.65, "unenhanced_sommerfeld_coefficient_mJ_per_K2_per_mol_of_atoms": 1.53, "density_g_per_cm3": 8.21, "volume_Å3_per_atom": 25.4, "magnetic_order": "none", "formation_energy_with_spin_orbit_eV_per_atom": -1.039, "band_gap_with_spin_orbit_eV": 0.0, "states_at_fermi_level_with_spin_orbit_per_eV_per_atom": 0.65, "dimensions_of_bonding": 3, "is_polar": true, "nearest_neighbours_Å": {"La–N": 2.56, "La–Au": 2.97}, "neighbours": {"La1": "2 N at 2.61 Å (148° apart), 3 Au (1 at 2.97, 1 at 3.51 and 1 at 3.85 Å) and 8 La at 3.61 to 3.72 Å", "La2": "2 N at 2.56 and 2.57 Å (157° apart), 2 Au at 3.13 and 3.15 Å and 9 La at 3.58 to 4.00 Å [2 more Au at 3.99 to 4.00 Å]", "Au": "7 La at 2.97 to 3.85 Å", "N": "6 La (2 at 2.56, 2 at 2.57 and 2 at 2.61 Å) [NLa₆ octahedron]"}, "lowest_mixture_of_other_formulas": [{"formula": "La2Au", "space_group": "Pnma", "share_of_atoms": 0.48, "formation_energy_eV_per_atom": -0.61, "structure_is_from": "the Materials Project"}, {"formula": "La6N5", "space_group": "C2/m", "share_of_atoms": 0.44, "formation_energy_eV_per_atom": -1.466, "structure_is_from": "Alexandria"}, {"formula": "LaAu", "space_group": "Cmcm", "share_of_atoms": 0.08, "formation_energy_eV_per_atom": -0.87, "structure_is_from": "the Materials Project"}], "energy_above_that_mixture_meV_per_atom": -16}, "structure": {"cell": {"a": 10.048, "b": 7.062, "c": 7.159}, "sites": [["La", "4b", 0.25, 0.0999, 0], ["La", "8c", 0.0509, 0.7448, 0.2326], ["Au", "4b", 0.25, 0.5195, 0.9758], ["N", "4a", 0, 0, 0.9862]], "relaxed_in": "r²SCAN+rVV10", "before_relaxation": {"source": "a calculated one from the Alexandria database", "space_group": "Ima2", "cell": {"a": 10.1, "b": 7.123, "c": 7.198}, "sites": [["La", "4b", 0.25, 0.0976, 0], ["La", "8c", 0.0495, 0.7469, 0.2396], ["Au", "4b", 0.25, 0.5195, 0.9849], ["N", "4a", 0, 0, 0.9914]]}}, "notes_on_the_results": {"notes": ["DFT reaches this structure both by itself and after a learned potential has taken the relaxation's first steps. No distortion of lower symmetry was looked for, except any that an order of spins or orbitals brings, so the crystal may be unstable against one.", "The crystal lies 20 meV per atom above another structure of this formula, one from OQMD in space group Pnma. That structure has a formation energy of −1.044 eV per atom and 25.3 Å³ per atom, and is listed with 20 atoms in its primitive cell. On its own mesh of k-points, that structure's gap is zero in r²SCAN+rVV10.", "No lower state came from starting with parallel spins."], "on_the_method": {"known_error": "On compounds with a large volume per atom in our tests, it missed measured formation enthalpies by 0.06 eV per atom and volumes by 1.7% on average. Its competing phases and elements may have used any of our builds. Put on one zero, their energies agreed within 0.13 meV per atom in nine of ten, but about one magnetic run in fifty ended in another state."}}, "run_times": {"relaxation_and_ground_state": ["The learned potential PET-MAD, first guess at the structure, which DFT may not use (10 atoms): 13 s on 4 vCPUs (AMD EPYC).", "Our DFT code, r²SCAN+rVV10 single point, 5 runs (10 atoms): from 17 s (5×5×5 k-mesh, light settings) to 36 s (48 k-points, spin-polarised) on 4 vCPUs (Intel Xeon), summing to 2.3 min.", "Our DFT code, r²SCAN+rVV10 single point (10 atoms, 7×7×7 k-mesh): 14 s on 16 vCPUs (AMD EPYC).", "Our DFT code, r²SCAN+rVV10 relaxation, 2 runs (10 atoms): 16 s (4×4×4 k-mesh, spin-polarised, 5 steps) and 41 s (144 k-points, 8 steps) on 16 vCPUs.", "Our DFT code, r²SCAN+rVV10 single point with band energies (10 atoms, 192 k-points, bands at 152 k-points): 37 s on 16 vCPUs (Intel Xeon).", "Our DFT code, r²SCAN+rVV10 single point with density of states (10 atoms, 4×4×4 k-mesh, 8×8×8 k-mesh for the density of states): 19 s on 16 vCPUs (Intel Xeon).", "Our DFT code, r²SCAN+rVV10+SOC single point with density of states (10 atoms, 4×4×4 k-mesh, 8×8×8 k-mesh for the density of states): 72 s on 16 vCPUs (Intel Xeon).", "Together these used 63 vCPU-minutes."]}}